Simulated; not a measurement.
{"formula": "ScZr3Nb", "space_group": "P-1", "property": "orbital make-up of the electronic states", "method": {"name": "r²SCAN, with Löwdin's projections of the states", "program": "our DFT code", "known_error": "In our tests on 61 crystals, our DFT code and VASP agreed within 0.05 eV on a centre and 1 point on a share nine times in ten, but another choice of orbitals often changes a share by 10 to 60% of itself, and typically moves a centre by 0.1 eV, or by 0.3 for an early metal's d and 0.7 for a metal's p."}, "notes": ["Our DFT code projects the states on free atoms' orbitals, made orthogonal by Löwdin's method, and our own script averages over energy, so counts and shares are approximate.", "A shell's centre is the mean energy of the middle 80% of its filled states, over all its element's atoms, and its marks are the means around their 10% and 90% points. Its count includes its share of the bonds, so a formally empty shell has one too.", "Energies are from the Fermi level, and states are counted down to −17 eV. A shell may have gaps between its marks, so its centre is a mean and needn't be a level. Weight in a distant band can pull a mark far out, and the centre too.", "Densities of states are of both spins, and are converged to about 5%, except beside narrow peaks and in dips. Those at the Fermi level are averaged over about 0.1 eV, so beside a steep edge they take in its tail.", "The rest of the states lies in shells that aren't named, such as most elements' outer s, or in no orbital, as between the atoms. Most metals' empty p shells aren't projected on, so their neighbours' counts and shares take in part of that weight.", "The d shell of Sc is wide enough to take in part of the neighbours' states, so its weight in the filled states and at the Fermi level can be too high."], "structure": {"cell": {"a": 3.112, "b": 7.765, "c": 10.035, "alpha": 70.39, "beta": 90.1, "gamma": 78.83}, "sites": [["Sc", "2i", 0.0552, 0.3819, 0.1574], ["Zr", "2i", 0.2514, 0.0133, 0.7465], ["Zr", "2i", 0.3417, 0.7916, 0.5456], ["Zr", "2i", 0.3611, 0.7939, 0.0676], ["Nb", "2i", 0.0488, 0.5875, 0.3643]], "relaxed_in": "r²SCAN", "starting_structure": "a calculated one from the Alexandria database"}, "values": {"filled_shells": {"Sc 3d": {"electrons_per_atom": 1.8, "centre_eV": -1.12, "lower_mark_eV": -2.5, "upper_mark_eV": -0.2}, "Zr 4d": {"electrons_per_atom": 3.1, "centre_eV": -1.46, "lower_mark_eV": -2.8, "upper_mark_eV": -0.4}, "Nb 4d": {"electrons_per_atom": 4.3, "centre_eV": -1.65, "lower_mark_eV": -2.9, "upper_mark_eV": -0.5}}, "states_at_the_fermi_level_per_eV_per_atom": 0.93, "mean_states_per_eV_per_atom_in_ranges_from_the_fermi_level": {"−1.5 to 0 eV": 1.24, "−0.3 to 0 eV": 0.89, "0 to 0.3 eV": 1.16, "0 to 1.5 eV": 1.32}, "shares_at_the_fermi_level_percent": {"Zr 4d": 54, "Nb 4d": 18, "Sc 3d": 16, "the rest": 12}, "states_at_the_fermi_level_per_eV_per_atom_of_its_element": {"Sc 3d": 0.74, "Zr 4d": 0.83, "Nb 4d": 0.86}}, "ground_state": {"method": "r²SCAN", "program": "our DFT code", "energy_above_hull_meV_per_atom": 89, "magnetic_order": "none"}, "notes_on_the_results": {"notes": ["Within 1.5 eV of the Fermi level the density of states, per eV and atom and averaged over about 0.1 eV, is highest (1.53) at −1.00 eV. Within 1.5 eV of the Fermi level it is lowest (0.88) at −0.10 eV."]}, "run_times": {"this_property": ["Our DFT code, r²SCAN single point with density of states (10 atoms, 240 k-points, 1,386-point k-mesh for the density of states): 69 s on 16 vCPUs (AMD EPYC)."]}}